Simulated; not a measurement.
{"formula": "C6H4BrCu2N5", "space_group": "Cc", "property": "orbital make-up of the electronic states", "method": {"name": "r²SCAN+rVV10, with Löwdin's projections of the states", "program": "our DFT code", "known_error": "In our tests on 61 crystals, our DFT code and VASP agreed within 0.05 eV on a centre and 1 point on a share nine times in ten, but another choice of orbitals often changes a share by 10 to 60% of itself, and typically moves a centre by 0.1 eV, or by 0.3 for an early metal's d and 0.7 for a metal's p."}, "notes": ["Our DFT code projects the states on free atoms' orbitals, made orthogonal by Löwdin's method, and our own script averages over energy, so counts and shares are approximate.", "A shell's centre is the mean energy of the middle 80% of its filled states, over all its element's atoms, and its marks are the means around their 10% and 90% points. Its count includes its share of the bonds, so a formally empty shell has one too.", "What a shell has below the lowest energy that is counted, as in the 2s bands of N, O and F, is left out, so its count can be short.", "Energies are from the valence-band top, and states are counted down to −12 eV. A shell may have gaps between its marks, so its centre is a mean and needn't be a level. Weight in a distant band can pull a mark far out, and the centre too.", "The shares of the highest filled and the lowest empty state are means over any states that are degenerate with them. Those within 0.3 eV can differ, since a flatter band nearby can outweigh that state.", "The rest of the states lies in shells that aren't named, such as most elements' outer s, or in no orbital, as between the atoms. Most metals' empty p shells aren't projected on, so their neighbours' counts and shares take in part of that weight.", "These states are calculated without spin–orbit coupling, which would split Br 4p.", "The remaining notes are on the crystal's structure and ground state.", "r²SCAN binds monovalent Cu in halides too weakly against divalent Cu and the metal, by 0.3 to 0.5 eV for each Cu atom in our tests against measurement. So it makes the real CuCl, CuBr and CuI unstable, and halides with less Cu too stable.", "r²SCAN+rVV10 puts Cu's and Ag's filled d levels too high, so such a compound's gap is typically 0.6 to 1.1 eV too narrow, and can close."], "structure": {"cell": {"a": 19.565, "b": 3.679, "c": 11.498, "beta": 103.43}, "sites": [["Cu", "4a", 0, 0.03, 0], ["Cu", "4a", 0.0977, 0.1493, 0.8151], ["C", "4a", 0.2143, 0.0437, 0.7173], ["C", "4a", 0.2446, 0.3288, 0.9006], ["C", "4a", 0.2809, 0.0932, 0.6996], ["C", "4a", 0.3131, 0.3812, 0.8909], ["C", "4a", 0.3318, 0.2717, 0.7863], ["C", "4a", 0.3985, 0.3556, 0.7577], ["N", "4a", 0.1949, 0.1678, 0.8152], ["N", "4a", 0.4055, 0.325, 0.645], ["N", "4a", 0.4576, 0.4885, 0.8289], ["N", "4a", 0.4693, 0.4424, 0.646], ["N", "4a", 0.5017, 0.4612, 0.2565], ["H", "4a", 0.1743, 0.0954, 0.1516], ["H", "4a", 0.227, 0.4283, 0.9776], ["H", "4a", 0.2936, -0.0025, 0.6181], ["H", "4a", 0.3497, 0.5197, 0.9624], ["Br", "4a", 0.0906, 0.4694, 0.5059]], "relaxed_in": "r²SCAN+rVV10", "starting_structure": "a measured one from the Crystallography Open Database"}, "values": {"filled_shells": {"Cu 3d": {"electrons_per_atom": 9.7, "centre_eV": -1.1, "lower_mark_eV": -2.9, "upper_mark_eV": -0.3}, "C 2p": {"electrons_per_atom": 2.4, "centre_eV": -6.18, "lower_mark_eV": -9.6, "upper_mark_eV": -2.9}, "N 2p": {"electrons_per_atom": 3.1, "centre_eV": -5.86, "lower_mark_eV": -9.7, "upper_mark_eV": -2.8}, "H 1s": {"electrons_per_atom": 0.6, "centre_eV": -7.16, "lower_mark_eV": -10.0, "upper_mark_eV": -4.9}, "Br 4p": {"electrons_per_atom": 5.6, "centre_eV": -3.02, "lower_mark_eV": -4.4, "upper_mark_eV": -0.3}}, "shares_within_0.3_eV_of_the_valence_band_top_percent": {"Cu 3d": 69, "Br 4p": 17, "N 2p": 6, "C 2p": 1, "the rest": 6}, "shares_within_0.3_eV_of_the_conduction_band_bottom_percent": {"C 2p": 53, "N 2p": 38, "Cu 3d": 3, "Br 4p": 1, "the rest": 5}, "shares_of_the_highest_filled_state_percent": {"Cu 3d": 61, "Br 4p": 27, "N 2p": 6, "C 2p": 1, "the rest": 5}, "shares_of_the_lowest_empty_state_percent": {"C 2p": 48, "N 2p": 39, "Cu 3d": 4, "Br 4p": 1, "the rest": 7}}, "ground_state": {"method": "r²SCAN+rVV10", "program": "our DFT code", "energy_above_hull_meV_per_atom": 268, "magnetic_order": "none"}, "run_times": {"this_property": ["Our DFT code, r²SCAN+rVV10 single point with density of states (36 atoms, 147 k-points, 1,125-point k-mesh for the density of states): 3.8 min on 16 vCPUs (AMD EPYC)."]}}